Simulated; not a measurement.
{"property": "capture of carriers at a defect's level", "host": "hexagonal La₂O₃", "formula": "La2O3", "space_group": "P-3m1", "defect": "C on a site of O", "symbol": "C_O", "level": "(+5/+4)", "method": "Every value is calculated by DFT, and not measured, in our plane-wave PAW DFT code. Each is under its method's name: the screened hybrid HSE06; DD-r²SCAN, which is r²SCAN with a share of 1/ε∞ = 0.225 of unscreened exact exchange; the middle-range hybrid HISS; or plain r²SCAN, whose gap is too narrow. The cell has 120 sites, on r²SCAN's lattice, with one mean-value k-point and smooth cutoffs centred on 510 eV (HSE06 and HISS) and 540 eV (DD-r²SCAN and r²SCAN). Each charge's start came from a search of many sites, shapes and spins in r²SCAN and HSE06, on an earlier build. HSE06 relaxed those starts. To find two states that a downhill path joins, one charge's structure is then given the other charge and relaxed. Each method relaxed both states at those spins, and followed each along the line through the minima, with closed shells kept unpolarised. Lower electronic states were searched for at both minima's structures, and not at the other points. The points take a looser SCF tolerance than the default, which moved a test's energy by under 0.2 meV. Where the carrier leaves its orbital on the defect, the difference of the two curves is extended as a straight line. Levels have Kumagai and Oba's correction (Phys. Rev. B 89, 195205), and count from that method's own band edges. The ions beyond the cell are added, as a second vibration that a point charge displaces, to the relaxation energies, Huang–Rhys factors, light, barriers and cross-sections. Cross-sections follow Alkauskas, Yan and Van de Walle (Phys. Rev. B 90, 075202), on each method's anharmonic curves. All take HSE06's electron–phonon coupling with the bands within 26 meV of the edge, uncorrected for the cell's charge, and a point charge's Sommerfeld factor at HSE06's harmonic mean mass. That analysis is by our own code. There is no spin–orbit coupling, dispersion term, vibrational entropy or narrowing of the gap by vibrations.", "lab_check": {"result": "This kind missed most of the marks that were set before it was compared with measurements. Only its levels passed. The figures are HSE06's, mostly for Si, Ge and GaN, and no gate oxide or silicon nitride was checked.", "levels": "Passed in HSE06 and DD-r²SCAN, and missed in the other two. 55 of 57 were found, and missed by 0.13 eV on average (10% of the gap), and by up to 0.67. DD-r²SCAN's missed by 0.13, HISS's by 0.18 and r²SCAN's by 0.28. Differences within a host missed by 0.14 eV, which is 90% of their mean size, though those over 0.2 eV had the right sign in 93% of pairs. The only three in oxides (Ga₂O₃ and ZnO) were all about 0.4 eV too shallow (34 to 71% of their depth). HSE06's gaps of GaN and AlN are 8% too narrow, and the other hybrids' 5 to 16% too wide. Oxides' gaps may be further off.", "relaxation_energies": "Missed. 20 were too large by 0.17 eV on average (53% of the measured mean), as an offset and not a factor, and the other hybrids' were larger still. In GaN about 0.07 eV of that comes from how the measured ones are defined. Changes within a host were good to 28%, and those over 0.1 eV had the right sign in 96% of pairs. Ten phonon energies were 37% too low, largely as they leave out the ions beyond the cell.", "light": "Missed. All 16 energies were too low, by 0.45 eV on average (17%; DD-r²SCAN's missed by 12% and HISS's by 11%) and by up to 1.3 in ZnO, though changes over 0.2 eV within a host all had the right sign. Ten widths in GaN were within 11% on average, but their order was unreliable.", "cross_sections": "Missed badly. 30 of 44 got a value. The 16 that release under three times their relaxation energy were off by a median factor of 10, and by up to 10⁵. The other 14 were off by a median factor of about 6,000, and by up to 10¹⁰ or more, nearly all too low, as were all 7 at attractive centres.", "barriers": "Missed. The cross-sections' own had a value for only 11, which missed by 0.02 eV on average, or as much as their size. Of the 16 classical barriers on the curves, 8 were under 0.1 eV, and the rest were 0.12 to 2.3 eV. So a high barrier or a small cross-section here doesn't show that the real capture is slow."}, "known_error": "A random sample, of 69 levels of 25 defects, was repeated in HSE06 in a cell about twice as large, at one k-point. In gaps over 2 eV the levels moved by 0.3% of the gap on average, the relaxation energies by 1.5% of their mean and the barriers by 5% of theirs. In narrower gaps those were 1.3%, 7% and 27%, the last mostly in a few cases. Cross-sections typically moved under twofold, but at worst by over 10⁵ (in Ge). By the later, fuller set of those repeats, about one in nine distances between the minima, and one in seven Huang–Rhys factors, moved by 10% or more. Searching 26 crossings in all coordinates changed their barriers by about 20% of their mean, and lowered 5 by over 0.1 eV. In a small cell, VASP's HSE06 repeated 172 sums of the two relaxation energies to 0.3% of their mean in the wider gaps, and to 0.5% in the narrower. In one more it ended in another electronic state, and was 55% higher. A barrier that rests on an extended curve is rough. Searching 61 defects again, with three times the random moves, found a lower state at 7 of their 183 stable charges (4%).", "definitions": "Q is the mass-weighted distance along the straight line from the higher charge's minimum (x = 0) to the lower's (x = 1). A charge's relaxation energy is its energy at the other's structure above its own minimum. Its phonon energy is from the cell's curvature along Q about that minimum, and its Huang–Rhys factor counts the phonons in its relaxation. A barrier on the curves is the least classical energy at which the two states meet, with the carrier at its band's edge. Tunnelling or a crossing off the line can make a real activation energy far lower, and a repulsive centre's field adds to it. Marcus's is (released − λ)²/4λ, for the mean relaxation energy λ, where the two are within twofold. A capture is inverted if it releases more than the final charge's relaxation energy. Light's energies are vertical ones, between the level and that band's edge. They're given where they lie in the gap and both charges keep the carrier on the defect, and don't show that it glows. A width is at half height, for a Gaussian. It takes one vibration along the line for all those in the cell, and so is narrower than they would give wherever soft and stiff ones both take part. A cross-section is for direct capture by many phonons alone, into one final structure, and is the coefficient over √(3kT/m), with the density-of-states mass. It leaves out capture through excited or hydrogen-like states, other vibrations, Auger capture and light, so a real one can be far larger. The carrier is taken to be in its band, though many oxides trap holes by themselves. A host's atom between the sites, with an empty site beside it, has sometimes just swung aside by about 1 Å, with its bonds whole. A small v is a vacancy.", "notes_with_values_in_HSE06_unless_they_name_another_method": ["In this host HSE06 traps a hole with no defect, about 0.29 eV from its band's edge. So a defect binds one only by as much as its level is deeper than that.", "Some of these results are doubtful; see the notes after them."], "band_gap_eV": {"HSE06": 5.24, "DD-r²SCAN": 6.03, "HISS": 5.89, "r²SCAN": 4.23}, "level_above_valence_band_eV": {"HSE06": 0.54, "DD-r²SCAN": 1.04, "HISS": 1.03, "r²SCAN": -0.02}, "distance_between_the_minima_u½Å": {"HSE06": 3.52, "DD-r²SCAN": 3.42, "HISS": 3.49, "r²SCAN": 3.23}, "longest_move_of_an_atom_Å": {"HSE06": 0.21, "DD-r²SCAN": 0.2, "HISS": 0.2, "r²SCAN": 0.2}, "part_of_each_relaxation_energy_from_ions_beyond_the_cell_eV": 0.31, "states": [{"charge": 5, "net_spin_μB": 1, "structure_in_HSE06": "One O lies between the sites, with 1 C at 1.23 Å, 2 O at 2.25 to 2.87 Å and 3 La at 2.57 to 2.96 Å. One O lies between the sites, with 1 C at 1.23 Å, 2 O at 2.25 to 2.87 Å and 4 La at 2.58 to 3.28 Å. One C lies between the sites, with 2 O at 1.23 Å and 3 La at 2.79 to 2.88 Å. A 4-fold site of O is empty, 1.91 Å from the O, 1.92 Å from the O and 1.25 Å from the C. A 4-fold site of O is empty, 3.13 Å from the O, 1.01 Å from the O and 2.21 Å from the C. A 4-fold site of O is empty, 1.03 Å from the O, 3.16 Å from the O and 2.24 Å from the C. Of the host's other atoms, these have drawn together: La–O from 3.68 to 2.68 Å.", "relaxation_is_a_rough_one_from_an_extended_curve_in": "HSE06 and r²SCAN", "relaxation_energy_eV": {"HSE06": 1.32, "DD-r²SCAN": 1.36, "HISS": 1.52, "r²SCAN": 1.1}, "phonon_energy_meV": {"HSE06": 25, "DD-r²SCAN": 27, "HISS": 27, "r²SCAN": 24}, "Huang_Rhys_factor": {"HSE06": 45.0, "DD-r²SCAN": 44.0, "HISS": 49.0, "r²SCAN": 37.0}}, {"charge": 4, "net_spin_μB": 0, "structure_in_HSE06": "One O lies between the sites, with 1 C at 1.29 Å, 1 O at 2.20 Å and 3 La at 2.48 to 2.88 Å. One O lies between the sites, with 1 C at 1.29 Å, 1 O at 2.20 Å and 4 La at 2.49 to 3.27 Å. One C lies between the sites, with 2 O at 1.29 Å and 3 La at 2.68 to 2.79 Å. A 4-fold site of O is empty, 1.96 Å from the O, 1.95 Å from the O and 1.07 Å from the C. A 4-fold site of O is empty, 3.11 Å from the O, 1.01 Å from the O and 2.29 Å from the C. A 4-fold site of O is empty, 1.01 Å from the O, 3.12 Å from the O and 2.30 Å from the C. Of the host's other atoms, these have drawn together: La–O from 3.68 to 2.73 Å.", "relaxation_energy_eV": {"HSE06": 1.63, "DD-r²SCAN": 1.69, "HISS": 1.79, "r²SCAN": 1.44}, "phonon_energy_meV": {"HSE06": 32, "DD-r²SCAN": 34, "HISS": 34, "r²SCAN": 32}, "Huang_Rhys_factor": {"HSE06": 46.0, "DD-r²SCAN": 46.0, "HISS": 48.0, "r²SCAN": 40.0}}], "electron_capture": {"reaction": "C_O(+5) + e⁻ → C_O(+4)", "centre": "attractive", "energy_released_eV": {"HSE06": 4.7, "DD-r²SCAN": 4.99, "HISS": 4.86, "r²SCAN": 4.24}, "barrier_rests_on_an_extended_curve_in": "HSE06, DD-r²SCAN, HISS and r²SCAN", "Marcus's_barrier_eV": {"HSE06": 1.77, "DD-r²SCAN": 1.96, "HISS": 1.56, "r²SCAN": 1.75}, "emitted_light_eV": {"HSE06": 3.08, "DD-r²SCAN": 3.3, "HISS": 3.07, "r²SCAN": 2.81}, "its_width_at_0_K_eV": {"HSE06": 0.56, "DD-r²SCAN": 0.58, "HISS": 0.59, "r²SCAN": 0.55}, "doubts_on_the_cross_section": "An attractive centre often captures much faster through its hydrogen-like states.", "direct_multiphonon_cross_section_at_300_K_cm²": {"HSE06": "under 1e-24", "DD-r²SCAN": "under 1e-24", "HISS": "under 1e-24", "r²SCAN": "under 1e-24"}, "in_HSE06": {"coupling_eV_per_u½Å": 0.013, "coupling_taken_at": "C_O(+5)", "Sommerfeld_factor_at_300_K": 32.0}}, "hole_capture": {"reaction": "C_O(+4) + h⁺ → C_O(+5)", "centre": "repulsive", "energy_released_eV": {"HSE06": 0.54, "DD-r²SCAN": 1.04, "HISS": 1.03, "r²SCAN": -0.02}, "barrier_rests_on_an_extended_curve_in": "r²SCAN", "barrier_on_the_curves_eV": {"DD-r²SCAN": 0.03, "HISS": 0.05}, "Marcus's_barrier_eV": {"HSE06": 0.15, "DD-r²SCAN": 0.04, "HISS": 0.06, "r²SCAN": 0.32}, "absorbed_light_that_frees_the_carrier_eV": {"HSE06": 2.16, "DD-r²SCAN": 2.74, "HISS": 2.82, "r²SCAN": 1.42}, "doubts_on_the_cross_section": "The coupling along the line is very weak, as it is where symmetry forbids it, so other vibrations, or a band just past the edge, may carry the capture. A point charge overstates the repulsion of so heavy or weakly screened a carrier.", "direct_multiphonon_cross_section_at_300_K_cm²": {"HSE06": 4.8e-24, "DD-r²SCAN": 3.7e-22, "HISS": 1.3e-22, "r²SCAN": "under 1e-24"}, "its_range_among_the_hybrids_in_decades": 1.9, "in_HSE06": {"coupling_eV_per_u½Å": 0.0034, "coupling_taken_at": "C_O(+5)", "Sommerfeld_factor_at_300_K": 2e-06, "coefficient_at_300_K_cm³_per_s": 3.7e-17, "cross_section_cm²": {"150 K": "under 1e-24", "450 K": 1.1e-22}, "its_activation_energy_near_300_K_eV": 0.22}}, "agreement_between_methods": {"the_level_lies": {"in the gap's lower half": "HSE06, DD-r²SCAN and HISS", "outside the gap": "r²SCAN"}, "the_lower_barrier_on_the_curves_is": {"the hole's": "HSE06, DD-r²SCAN, HISS and r²SCAN"}, "the_electron's_capture_is": {"inverted": "HSE06, DD-r²SCAN, HISS and r²SCAN"}, "the_hole's_capture_is": {"not inverted": "HSE06, DD-r²SCAN, HISS and r²SCAN"}, "range_of_λ_among_the_hybrids_as_percent_of_its_mean": 12}, "atoms_in_HSE06": {"orbital_that_takes_the_carrier": "By Löwdin's projections at x = 0.5 and one k-point, which can make like atoms differ, it has 36% on C1 (mostly p), 13% on O2 (mostly p), 13% on O1 (mostly p) and 10% on O7 (mostly p), and 3% on the half of the atoms that is furthest from the defect.", "bonds_and_near_distances_that_change_most_Å_from_+5_to_+4": ["O7–La11 2.920 → 2.715", "La10–O7 2.897 → 2.698", "La7–C1 2.882 → 2.685", "La8–C1 2.867 → 2.685", "O6–La9 2.921 → 2.763", "La7–O8 3.165 → 3.319"], "columns": "atom | place at x = 0, in Å from the defect's middle | move to x = 1, in Å | moments at x = 0 and 1, in μB | Bader charges likewise", "nearest_atoms": ["C1 | -0.13 0.06 0.38 | 0.13 -0.06 0.11 | 0.43 0.00 | 1.65 1.12", "O1 | 0.49 1.00 -0.12 | -0.02 0.00 -0.06 | 0.16 0.00 | -1.27 -1.33", "O2 | -0.61 -0.96 -0.12 | -0.01 0.04 -0.05 | 0.17 0.00 | -1.27 -1.33", "La3 | -1.30 3.04 -1.32 | 0.02 -0.04 0.03 | 0.00 0.00 | 2.15 2.16", "La4 | -1.24 -3.93 -1.33 | 0.01 0.02 0.01 | 0.00 0.00 | 2.15 2.15", "La5 | 2.81 3.08 -1.35 | -0.01 -0.03 0.01 | 0.00 0.00 | 2.15 2.15", "La6 | 0.98 -0.54 -2.11 | -0.03 0.01 0.04 | 0.02 0.00 | 2.08 2.09", "La7 | 0.74 2.10 2.23 | -0.01 -0.09 -0.09 | 0.03 0.00 | 2.11 2.12", "La8 | -1.44 -1.68 2.25 | 0.08 0.06 -0.10 | 0.03 0.00 | 2.11 2.12", "O3 | 2.55 -1.45 -0.63 | 0.02 -0.01 -0.04 | 0.00 0.00 | -1.40 -1.40", "O4 | 2.56 2.99 1.06 | 0.02 -0.01 0.00 | 0.00 0.00 | -1.40 -1.40", "O5 | -2.90 -2.52 -2.61 | 0.00 0.00 0.00 | 0.00 0.00 | -1.46 -1.46", "O6 | -1.16 0.63 -2.68 | -0.07 0.04 -0.11 | 0.01 0.00 | -1.45 -1.46", "O7 | -1.17 0.68 3.23 | -0.12 0.07 0.17 | 0.09 0.00 | -1.42 -1.46", "O8 | 0.73 1.87 5.39 | 0.01 -0.02 0.06 | 0.00 0.00 | -1.40 -1.40", "La9 | -3.25 1.85 -4.32 | 0.03 -0.01 0.00 | 0.00 0.00 | 2.16 2.16", "La10 | -1.29 3.04 4.91 | 0.01 -0.05 -0.02 | 0.00 0.00 | 2.14 2.14", "La11 | -3.29 -0.41 4.91 | 0.04 0.02 -0.02 | 0.00 0.00 | 2.14 2.14"]}, "curves_in_HSE06": {"columns": "x | Q in u½Å | the cell's energy in eV above its own minimum, of C_O(+5) | of C_O(+4). Brackets mark a point that the curve leaves out, as one charge's electrons are changing their state there or before it, and a dash one that wasn't obtained.", "points": ["-2.17 | -7.65 | 2.701 | –", "-0.83 | -2.94 | 0.549 | 3.601", "0.00 | 0.00 | 0.000 | 1.317", "0.25 | 0.88 | 0.062 | 0.774", "0.50 | 1.76 | 0.252 | 0.357", "0.75 | 2.64 | 0.562 | 0.092", "1.00 | 3.52 | (0.946) | 0.000", "1.62 | 5.71 | – | 0.605", "1.94 | 6.84 | – | 1.399", "2.28 | 8.04 | – | 2.592"]}, "host_crystal": {"primitive_cell_Å": ["3.9352 0.0000 0.0000", "-1.9676 3.4080 0.0000", "0.0000 0.0000 6.1270"], "supercell_matrix": [[2, 4, 0], [2, -2, 0], [-1, -2, -2]], "nearest_image_Å": 13.6, "means_over_directions_in_r²SCAN": {"optical_permittivity": 4.45, "static_permittivity": 26.2, "mean_longitudinal_optical_phonon_meV": 64}, "masses_of_one_band_and_valley_in_HSE06": {"electron": {"density_of_states": 1.0, "harmonic_mean": 1.0}, "hole": {"density_of_states": 2.3, "harmonic_mean": 1.9}}}, "notes_on_the_results": {"notes_with_values_in_HSE06_unless_they_name_another_method": ["This C_O(+5) lies 0.93 eV above the lowest that was found at that charge, and so is metastable. The level between the two charges' lowest states is at 1.47 eV from the valence band's edge.", "In C_O(+5), C has left its site.", "C_O(+5) is never the lowest charge (a negative U), by at least 0.96 eV: +6 and +4 are equal at 2.43 eV from the valence band's edge.", "In C_O(+4), C has left its site.", "In HSE06, DD-r²SCAN, HISS and r²SCAN the charge correction of C_O(+5) is large or fits poorly, so the level is less sure.", "In HSE06 the charge correction of C_O(+4) is large or fits poorly, so the level is less sure.", "In r²SCAN the level lies outside the gap, so one of the two charges would give up its carrier to a band.", "With no defect, this host traps two holes in HSE06 as an O–O bond, and this level is little deeper than that, if at all. "]}, "run_times": ["HSE06 relaxation and search for lower electronic states in our DFT code, 4 runs (120 atoms): 21 to 32 s each on one H100.", "HSE06 in our DFT code: both charges' relaxations, the points of both curves, and the searches for lower electronic states (120 atoms): 154 s on one H100.", "HSE06 relaxation of the perfect supercell, and band edges in the primitive cell, in our DFT code (120 atoms): 19 s on one H200.", "HSE06 electron–phonon couplings with the band edges in our DFT code (120 atoms): 188 s on one H100.", "DD-r²SCAN in our DFT code: both charges' relaxations, the points of both curves, and the searches for lower electronic states (120 atoms): 204 s on one H100.", "DD-r²SCAN relaxation of the perfect supercell, and band edges in the primitive cell, in our DFT code (120 atoms): 19 s on one H200.", "HISS in our DFT code: both charges' relaxations, the points of both curves, and the searches for lower electronic states (120 atoms): 219 s on one H100.", "HISS relaxation of the perfect supercell, and band edges in the primitive cell, in our DFT code (120 atoms): 31 s on one H200.", "r²SCAN in our DFT code: both charges' relaxations, the points of both curves, and the searches for lower electronic states (120 atoms): 878 s on 32 vCPUs (AMD EPYC 9755).", "r²SCAN relaxation of the perfect supercell, and band edges in the primitive cell, in our DFT code (120 atoms): 18 s on 32 vCPUs (AMD EPYC)."]}